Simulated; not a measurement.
{"formula": "ZnNiAlO4", "space_group": "C2/c", "property": "refractive index and optical absorption", "method": {"name": "r²SCAN+U by independent particles, moved to HSE06's gap, without excitons, local fields, phonons or spin–orbit coupling", "program": "dft", "known_error": "We have no test on magnets, and in our tests on 54 other crystals with direct gaps over 1.2 eV, it missed the refractive index measured below the gap by 3% on average."}, "notes": ["HSE06 can hold up moments and open a false gap in a compound that is really a metal, as many with one d electron or a mixed valence are.", "The onsets share the error of HSE06's gap. In our tests on 44 magnetic insulators of 3d metals, HSE06 missed the measured gap, mostly an edge of absorption, by 0.7 eV on average, and was usually too wide.", "Coordinates of k are in the reciprocal axes of the conventional cell.", "The remaining notes are on the crystal's structure and ground state.", "In our tests on oxides, the gap in r²SCAN with a U missed measured ones by 0.5 eV on average, and was about as often too wide as too narrow.", "r²SCAN+U can choose the wrong magnetic order, or give one to a crystal that really has none.", "With a U, an order of the d orbitals can distort a crystal far more than it really does."], "caution": "Some of these results are doubtful; see the notes after them.", "values": {"refractive_index_at_long_wavelengths": 2.24, "electronic_permittivity": 5.02, "refractive_index_at_589_nm": 2.7, "refractive_index_at_589_nm_by_polarisation": {"at 22° from a": 2.56, "along b": 2.65, "at 21° from c": 2.87}, "birefringence_at_long_wavelengths": 0.2, "birefringence_at_589_nm": 0.311, "abbe_number": null, "onset_of_direct_absorption_at_1_per_μm_eV": 2.18, "onset_above_band_gap_eV": 0.27, "onset_of_direct_absorption_at_10_per_μm_eV": 2.28, "direct_absorption_at_589_nm_per_μm": 0, "efficiency_of_an_ideal_solar_cell_0.5_μm_thick_by_direct_absorption_percent": 16.1}, "structure": {"cell": {"a": 8.001, "b": 8.002, "c": 5.756, "beta": 133.04}, "sites": [["Zn", "4e", 0, 0.3816, 0.25], ["Ni", "4c", 0.25, 0.25, 0], ["Al", "4a", 0, 0, 0], ["O", "8f", 0.0113, 0.2339, 0.9935], ["O", "8f", 0.2181, 0.0119, 0.9595]], "relaxed_in": "r²SCAN+U (U = 2.4 eV on Ni)", "starting_structure": "a guess, made by putting other elements into a structure that a learned potential had relaxed, and scaling its cell"}, "ground_state": {"method": "r²SCAN+U", "program": "dft", "energy_above_hull_meV_per_atom": 0, "magnetic_order": "antiferromagnetic", "kind_of_order_is_decided_in_this_method": false}, "notes_on_the_results": {"notes": ["Every transition is moved up by 1.52 eV, which makes the least direct gap 2.18 eV, as in HSE06. The band gap in HSE06 is 1.91 eV, and without phonons nothing is absorbed between the two.", "The transition across r²SCAN+U's least direct gap, at a point near k = (0.98, 0, −0.71), is weak: its Kane energy 2|p|²/m is 0.31 eV, as a mean over polarisations. No transition at that point up to 3.0 eV higher has a mean Kane energy of 1 eV. But absorption is strong just above that gap, so the transition across the least direct gap doesn't describe the edge.", "Some polarisation reaches 1 per μm at 2.18 eV, and at 2.35 eV all of them do, a spread of 0.16 eV. The first polarisation lies nearly perpendicular to the ab plane and the last at 9° from a, 89° apart.", "Up to 9 eV, the mean ε₂, smoothed, has peaks of 4.7 at 2.7 eV, 3.9 at 3.7 eV and 4.2 at 5.7 eV.", "The mean index rises by 0.3235 from 656 to 486 nm, for an Abbe number of 5.3, which doesn't count, since the crystal absorbs at or near those wavelengths.", "Sunlight (AM1.5G) offers 16.6 mA/cm² above the band gap of 1.91 eV, of which a film 500 nm thick on a mirror, with no reflection at its front, absorbs 10.9 by direct transitions. With only the radiative loss of a perfect absorber with that gap, a film's efficiency would be 16.1%. That is as uncertain as the absorption near the edge.", "The shift exceeds the gap that it corrects, so the strength of the absorption near the edge is uncertain. Where that absorption is strong, the index is uncertain too, even at long wavelengths. In a magnet one shift for all transitions is crude, and those within an ion's own shell, which colour many such crystals, are missing.", "The remaining notes are on the crystal's structure and ground state.", "The crystal's relaxation began in space group Imma with 14 atoms in the primitive cell, and didn't keep that symmetry.", "Against the structure on which the magnetic orders were first compared, the lowest one's relaxation strains the crystal by up to 3.0% and shifts atoms by up to 0.07 Å."]}, "run_times": {"this_property": ["HSE06 single point with band energies (14 atoms, 60 k-points, bands at 6 k-points, spin-polarised): 77 s on 16 vCPUs (AMD EPYC).", "r²SCAN+U single point with independent-particle optics, 2 runs (14 atoms, 300 k-points, spin-polarised): 82 s (1 k-point for the optics, 28 empty bands) and 10 min (44 empty bands) on 16 vCPUs (AMD EPYC).", "Together these used 3.5 vCPU-hours."]}}